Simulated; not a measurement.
{"material": "amorphous Ge₈S₈₃Se₉", "nominal_atomic_percent": {"Ge": 8.0, "S": 83.0, "Se": 9.0}, "how_its_cells_were_made": "A learned potential (a NEP) cooled 6 melts of about 100 atoms (starting temperature 1200 K) at 0.7 K/ps, under 0.3 GPa, and another, PET-MAD, annealed them. VASP, in r²SCAN+rVV10 without spin, then relaxed each glass's atoms and volume at 0 K. The melts were cooled under a load, which was chosen to bring six trial glasses near their measured densities. So fast a quench leaves more disorder than a real glass has, and the composition may really crystallise or unmix.", "cell": "Number 1 of 6. One cell's values scatter about the glass's.", "atoms_in_the_cell": {"Ge": 8, "S": 83, "Se": 9}, "structure": {"method": "A learned potential's quench, last relaxed in r²SCAN+rVV10 by our DFT code.", "cubic_cell_side_angstrom": 13.951, "positions_angstrom": {"Ge": [[2.94, 0.88, 2.21], [3.88, 8.45, 11.47], [0.21, 5.51, 7.9], [2.68, 11.72, 3.69], [3.1, 11.16, 9.71], [10.04, 0.42, 5.09], [8.07, 6.4, 0.99], [7.74, 8.01, 3.83]], "S": [[12.96, 5.45, 11.04], [4.76, 10.46, 11.03], [11.43, 1.95, 7.7], [2.8, 2.36, 7.82], [13.89, 12.69, 5.44], [12.34, 10.14, 11.19], [9.06, 13.33, 9.35], [12.12, 7.81, 6.79], [11.47, 0.56, 0.37], [8.73, 2.79, 12.69], [0.7, 1.51, 13.91], [5.1, 3.2, 12.16], [2.09, 6.95, 4.17], [2.9, 10.84, 5.77], [3.66, 8.06, 13.66], [7.76, 5.63, 6.28], [1.24, 6.3, 0.84], [8.55, 9.58, 10.52], [10.76, 2.5, 4.65], [3.26, 2.98, 11.05], [6.18, 7.68, 9.14], [6.21, 11.1, 5.88], [7.58, 11.47, 13.72], [13.64, 4.09, 9.56], [6.31, 4.54, 3.12], [2.45, 7.32, 6.21], [5.9, 8.04, 2.54], [10.14, 3.04, 6.56], [4.53, 2.29, 1.5], [8.62, 10.08, 3.82], [9.17, 6.55, 2.95], [7.1, 2.69, 8.84], [8.79, 3.83, 9.52], [8.17, 7.78, 9.55], [1.37, 4.83, 13.37], [0.48, 12.24, 3.49], [10.41, 13.04, 3.36], [10.14, 10.42, 7.68], [6.14, 12.4, 0.98], [0.14, 12.54, 9.49], [4.65, 9.75, 5.77], [3.39, 10.31, 2.08], [13.16, 10.99, 6.3], [2.93, 1.0, 11.09], [13.89, 0.63, 9.44], [4.51, 0.06, 10.11], [8.44, 13.01, 12.69], [5.99, 4.62, 6.44], [1.59, 8.1, 13.88], [11.09, 10.84, 5.87], [12.19, 8.22, 1.4], [1.47, 12.05, 11.0], [11.05, 13.92, 7.07], [13.21, 7.47, 8.52], [0.78, 8.43, 3.73], [13.37, 4.45, 12.75], [11.76, 10.25, 1.49], [2.39, 5.59, 7.29], [9.68, 2.58, 10.84], [1.81, 8.41, 10.59], [9.97, 3.96, 13.8], [13.09, 4.96, 6.01], [6.96, 8.35, 0.78], [7.84, 3.31, 3.58], [8.63, 11.77, 7.99], [7.46, 7.65, 6.04], [1.62, 2.13, 3.57], [3.23, 2.95, 4.59], [9.53, 5.93, 13.3], [5.24, 6.81, 10.77], [2.27, 9.31, 8.78], [1.79, 13.82, 0.57], [11.32, 5.95, 6.49], [12.21, 11.68, 12.58], [5.76, 4.14, 8.47], [11.47, 8.51, 12.04], [3.73, 1.67, 6.15], [6.46, 4.83, 1.08], [4.05, 13.47, 3.6], [6.93, 11.25, 3.95], [13.21, 11.16, 0.33], [7.85, 0.56, 5.62], [7.6, 13.32, 10.78]], "Se": [[4.09, 11.68, 0.5], [12.61, 7.71, 3.5], [9.81, 0.58, 1.75], [5.3, 1.53, 13.49], [7.1, 1.16, 3.65], [0.69, 1.59, 7.58], [13.01, 1.91, 1.34], [9.36, 9.1, 12.5], [3.82, 12.91, 8.29]]}}, "density": {"method": "The volume that VASP's r²SCAN+rVV10 gave after the learned potential's quench.", "known_error": "It was about 4% under the measured density in 32 chalcogenide glasses and films.", "g_per_cm3": 2.42}, "thermal_conductivity": {"method": "Calculated by the harmonic theory of Allen and Feldman, in r²SCAN+rVV10 without spin, by our plane-wave PAW DFT code. That relaxed the cell's atoms again at its volume, to 0.003 eV/Å, and found its force constants by perturbation theory, at 300 eV and Γ. They were interpolated to 4×4×4 wavevectors, with the long-ranged forces of the Born charges. A mode's diffusivity sums its couplings to the others by the heat flux, and we gave that sum's delta function a Gaussian's standard deviation of 0.6 meV, which is four spacings of the lower half of the modes. The modes have Bose–Einstein statistics, and the structure is frozen at every temperature. Anharmonicity, the long free paths of sound waves, any electrons' heat and a film's interfaces are left out.", "known_error": "It usually reads low, and it failed its check on changes. For about 35 chalcogenide glasses and films at room temperature, it gave a median of about 0.75 of the measured value, and 0.6 to 1.15 for eight in ten. Most bulk selenides read about 0.7, as did Ge₂Sb₂Te₅, the best-measured film, while one laboratory's films and two Te-rich glasses mostly read high. It followed the changes among bulk Ge–Ga–Se glasses, but among like tellurides it did worse than assuming none. Other temperatures are unchecked, and many such glasses soften or crystallise below 600 K.", "at_300_k_w_per_m_k": 0.165, "along_x_y_and_z_at_300_k_w_per_m_k": [0.146, 0.151, 0.198], "by_temperature_w_per_m_k": {"100 K": 0.143, "150 K": 0.154, "200 K": 0.16, "250 K": 0.163, "300 K": 0.165, "400 K": 0.167, "500 K": 0.168, "600 K": 0.168}}, "dielectric_response": {"method": "Perturbation theory in r²SCAN+rVV10 by our DFT code, on one shifted k-point, with the ions' part from the harmonic modes at Γ. One soft mode can dominate that part in a cell.", "known_error": "These weren't checked against measurements, and defect levels in a quenched cell's gap can inflate them. In 99 chalcogenide cells the electronic constant was a median 6% above that of a method in VASP, and the static one 9%.", "electronic_dielectric_constant": 4.94, "static_dielectric_constant": 5.58, "mean_born_charges_e": {"Ge": 2.35, "S": -0.25, "Se": 0.22}}, "run_times": ["r²SCAN+rVV10 relaxation, perturbation theory with a field and Allen–Feldman sums in our DFT code (100 atoms): 552 s on 16 vCPUs (AMD EPYC)."]}